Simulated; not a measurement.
{"formula": "Ca6In2NF", "space_group": "Fm-3m", "property": "Bader charges", "method": {"name": "r²SCAN, with Bader's analysis of the density", "program": "our DFT code", "known_error": "In our tests on over 100 crystals, our DFT code's and VASP's mean charges of an element differed by 0.01 e in the median, and by about 0.3 e at most, in perchlorates, where our DFT code's match a calculation with all the electrons."}, "notes": ["A Bader charge is not an oxidation state: in a salt it's usually smaller, and in an alloy it also counts how the atoms share the space.", "Our own script averages the atoms' charges, and gives any maximum of the density on a bond between two like atoms of a non-metal or metalloid to those atoms.", "Electrons between the atoms, as in an electride, count as an atom's unless the density has a maximum there.", "The remaining notes are on the crystal's structure and ground state.", "r²SCAN can give a metal moments that are too large, or that the real one lacks, and can choose the wrong order."], "caution": "The crystal's structure or ground state is in some doubt; see the notes after the results.", "structure": {"cell": {"a": 9.885}, "sites": [["Ca", "24e", 0.2402, 0, 0], ["In", "8c", 0.25, 0.25, 0.25], ["N", "4a", 0, 0, 0], ["F", "4b", 0.5, 0.5, 0.5]], "relaxed_in": "r²SCAN", "starting_structure": "a calculated one from the Materials Project"}, "values": {"mean_charges_e": {"Ca": 1.32, "In": -2.46, "N": -2.05, "F": -0.95}, "mean_basin_volumes_Å3": {"Ca": 15.5, "In": 56.8, "N": 19.0, "F": 15.5}}, "ground_state": {"method": "r²SCAN", "program": "our DFT code", "energy_above_hull_meV_per_atom": 0, "magnetic_order": "ferromagnetic", "kind_of_order_is_decided_in_this_method": false}, "notes_on_the_results": {"notes": ["The remaining notes are on the crystal's structure and ground state.", "The magnetic order is undecided, since a rougher run with opposed spins, which are slight within the atomic spheres, ended near or below parallel spins and wasn't followed up."]}, "run_times": {"this_property": ["Our DFT code, r²SCAN single point with Bader charges (10 atoms, 7×7×7 k-mesh, spin-polarised): 33 s on 4 vCPUs (AMD EPYC)."]}}